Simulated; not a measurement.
{"title": "H₂O breaking the Si–N back bond of (*N)₃Si(OH), on amorphous Si₃N₄ with 4.3 NH₂ and 4.3 NH per nm², at site 3", "sort": "cleavage of a back bond", "process": "chemical etching, by neutral molecules or atoms in a vacuum, with no ions, light or solvent", "equation": "(*N)₃Si(OH) + H₂O(g) → (*N)₂Si(OH)₂ + *NH", "notation": "A star marks an atom that is bound to the rest of the solid, a dot a dangling bond, and (g) one molecule or atom in the gas.", "surface": "amorphous Si₃N₄ with 4.3 NH₂ and 4.3 NH per nm². On the reacting Si atom, OH took the place of NH₂. The values are those of this slab's site 3 alone, and a glass's other sites can differ widely, even with the same formula.", "molecules": ["H₂O, water"], "series": [{"series": "A molecule breaks one of a surface atom's bonds (the etchant: H₂O; the surface: amorphous Si₃N₄ with 4.3 NH₂ and 4.3 NH per nm²; the site: 3; the bond: to *N (a back bond); the atom's end groups: (OH); the atom's bonds to the solid: 3)", "what_changes": "the proton's relay", "here": "none"}, {"series": "A molecule breaks one of a surface atom's bonds (the etchant: H₂O; the proton's relay: none; the surface: amorphous Si₃N₄ with 4.3 NH₂ and 4.3 NH per nm²; the site: 3; the bond: to *N (a back bond); the atom's bonds to the solid: 3)", "what_changes": "the atom's end groups", "here": "(OH)"}, {"series": "A molecule breaks one of a surface atom's bonds (the etchant: H₂O; the proton's relay: none; the atom's end groups: (OH); the atom's bonds to the solid: 3; the kind of bond: one to the solid)", "what_changes": "the surface and its site, and where an atom has unlike bonds the one that breaks", "here": "amorphous Si₃N₄ with 4.3 NH₂ and 4.3 NH per nm²; site 3; (*N)₃Si(OH); bond to *N (a back bond)"}, {"series": "A molecule breaks one of a surface atom's bonds (the etchant: H₂O; the proton's relay: none; the surface: amorphous Si₃N₄ with 4.3 NH₂ and 4.3 NH per nm²; the site: 3; the atom's end groups at first: (OH); the kind of bond: one to the solid; the earlier steps' gas: H₂O)", "what_changes": "the number of earlier steps on that atom", "here": "0, (*N)₃Si(OH), bond to *N (a back bond)"}], "method": {"slab": "The slab was cut from a glass that learned NEP potentials quenched from the melt, and that r²SCAN+rVV10 relaxed to zero stress. Its lower part is held, and the cut bonds there are capped with H. The learned PET-MAD-S 1.6 annealed both the glass and the slab's top, and r²SCAN+rVV10 then chose among several forms. For this record DFT relaxed all but the 39 held atoms of the slab's 104 (Si₃₁N₄₅H₂₇O), in a periodic cell of 10.73 by 10.87 Å at 87° (1.16 nm²) that is 22.5 Å high. The cell's sides and the held atoms' places were set beforehand, with our DFT code, another plane-wave PAW code.", "dft": "Plane-wave PAW DFT in VASP 6.6.1, with a cutoff of 500 eV, the Γ point alone, Gaussian smearing of 0.01 eV and a dipole correction. Each gas is one molecule in a box, at the same cutoff. The PAW datasets are VASP's H_GW, N_GW_new, O_GW_new and Si, whose projectors are applied in real space on slabs. Structures were converged on r²SCAN+rVV10's own forces, to 0.03 eV/Å unless a doubt says otherwise, by our optimiser, in which a learned potential only chooses the next point. Each energy is then a single point from a fresh start, with its total moment held at a whole number. Where a closed shell on a slab had orbitals that polarise easily, or a narrow gap, a start with opposed moments was tried too, and a triplet if that won, if the gap was narrow or, in r²SCAN+rVV10, if one atom had filled and empty levels close together. A molecule with a small gap was tried at other total moments. Other methods began from r²SCAN+rVV10's moments, and on a slab kept an open shell's total. The lowest state is given, and that search can miss a lower one. The values in HSE06-D3(BJ), rev-vdW-DF2 and RPBE are such single points on r²SCAN+rVV10's structures, and not those methods' own minima or saddles. RPBE has no dispersion term, so can put a state that dispersion binds, as it does a large adsorbed molecule, far too high. Short launches in RPBE start each run, seed its spins, and print the charges of r²SCAN+rVV10's orbitals, which they then hold still. Their energies and forces, of which VASP can warn, aren't used. HSE06's exact exchange is on VASP's coarser grid (PRECFOCK = Fast), which by an estimate puts about 1% of such cases off by 0.02 to 0.05 eV, or over 10% of a small value.", "search": "Paths were searched with the potential PET-MAD (PET-MAD-S 1.6, learned from r²SCAN without spin), with D3(BJ) added. From 3 choices of reacting atoms it relaxed 178 poses with the bonds half made, tried to climb from 26 of them to saddles, and drove the bonds from 16 other starts, and found 41 paths, repeats included. 5 of the lowest paths were then tried in DFT. Each saddle has a negative curvature in DFT, and was followed down on both sides. A lower path, or another reaction altogether, may exist. Any barrier between the gas and the path's start wasn't searched for in DFT. Beside those counts, a second search from 39 new starts, with another learned potential, offered DFT two further paths. The lowest product was also sought by a second search, from new starts. ", "zero_point_terms": "They are harmonic, from the vibrations of 14 atoms at and around the reacting bonds, with all the others held. DFT's are from central differences of 0.03 Å, which soften the turning of an X–H, so that a free H₂'s or HF's reads up to about 200i cm⁻¹. "}, "known_errors": ["Where 17 saddles from the same search were set against experiments, mostly for small molecules on silicon and metals, r²SCAN+rVV10's energy from the gas was off by 0.38 eV on average (70% of their mean size), and too low in 16. Against seven measured activation energies of eliminations from silanes, halodisilanes and germanes in the gas, r²SCAN+rVV10 with zero-point terms was off by 0.18 eV on average (8%), and missed our mark on the changes between like reactions (0.28 eV off, or about 100% of their mean size). On those molecules ωB97M-V (7%) and CCSD(T) (5%) met our marks. The highest step of one atom's removal didn't predict the measured activation energies of eight whole etches of Si and SiO₂, and missed our mark. Three of those, all by halogens or their atoms, had a stage for which no path to a stable product was found, and the other five were off by 0.8 eV on average (about 80%). These checks, and any counts of repeated searches, are from calculations in our DFT code, another code. The quickest 26 of 28 steps that were searched afresh in both codes had the same sort of outcome, though in one a search found only a part of the path. Their r²SCAN+rVV10 barriers and other energies differed by a mean 0.018 eV (under 2%), and by at most 0.05 eV but for two reaction energies (0.13 and 0.28 eV), whose searches probably found different products. The other 2 weren't compared.", "In a random 44 steps with a whole barrier, a harder search from another seed moved that by a mean 0.04 eV (3%), and lowered no highest saddle by over 0.05 eV, but in two it found only a barrier 0.3 or 0.5 eV (5 or 48%) higher. Of eight with a partial or stray path, it lowered one by 1.05 eV (75% of those barriers' mean). Of 11 with no barrier, it gave a saddle in one. ", "Energies are electronic ones, extrapolated to no smearing, with no zero-point, thermal or entropy terms and no spin–orbit coupling. They hold for this slab and coverage, and the slab's size wasn't varied for this case."], "doubts": ["This is one patch of 1.2 nm² of one glass, whose sites differ from each other and from other patches'. Its top has tetrahedra that share an edge, which may be unusually reactive.", "Some of these results are doubtful; see the notes after them."], "reacting_bonds": {"mechanism_searched": "The reacting Si atom gains OH, and the N atom from which it parts gains H.", "site_and_mechanism": "directly", "bonds_to_form": ["Si63–O105", "N53–H106"], "bonds_to_break": ["O105–H106", "Si63–N53"]}, "outcome": "Two saddles were found on the path. On the way other bonds change, and later change back (in intermediate 1, N100–H107 formed, and O105–H107 parted). A proton is held on the way by the surface's own N, so the surface helps this path as a base or a relay would. ", "values": [{"quantity": "barrier", "definition": "The energy of saddle 1 less that of the adsorbed complex. It's the path's largest rise from a minimum to a later saddle. The path itself starts 0.19 eV above the latter, and no barrier between those two was calculated.", "eV": {"r²SCAN+rVV10": 1.83, "HSE06-D3(BJ)": 1.94, "rev-vdW-DF2": 1.72, "RPBE": 1.91}, "agreement": "The slab's 3 methods with dispersion span 0.22 eV, or 12% of r²SCAN+rVV10's value.", "zero_point_term_to_add_eV": {"r²SCAN+rVV10": 0.05}}, {"quantity": "saddle's energy from the gas", "definition": "The energy of saddle 1 less that of the reactants apart. It's negative where the saddle lies below the gas's level.", "eV": {"r²SCAN+rVV10": 1.17, "HSE06-D3(BJ)": 1.32, "rev-vdW-DF2": 1.12, "RPBE": 1.78}, "agreement": "The slab's 3 methods with dispersion agree on the sign, and span 0.20 eV, or 17% of r²SCAN+rVV10's value. RPBE, without dispersion, has the same sign as r²SCAN+rVV10.", "zero_point_term_to_add_eV": {"r²SCAN+rVV10": 0.15}}, {"quantity": "reverse barrier", "definition": "The energy of saddle 1 less that of the path's end. It's the largest such rise on the way back from the path's end.", "eV": {"r²SCAN+rVV10": 1.88, "HSE06-D3(BJ)": 1.91, "rev-vdW-DF2": 1.68, "RPBE": 1.75}, "agreement": "The slab's 3 methods with dispersion span 0.23 eV, or 12% of r²SCAN+rVV10's value.", "zero_point_term_to_add_eV": {"r²SCAN+rVV10": 0.02}}, {"quantity": "adsorption energy", "definition": "The energy of the adsorbed complex less that of the reactants apart. It's negative where the gas binds, before it reacts. Only places near the reacting sites were searched.", "eV": {"r²SCAN+rVV10": -0.66, "HSE06-D3(BJ)": -0.61, "rev-vdW-DF2": -0.6, "RPBE": -0.13}, "agreement": "The slab's 3 methods with dispersion agree on the sign, and span 0.06 eV, or 9% of r²SCAN+rVV10's value. RPBE, without dispersion, has the same sign as r²SCAN+rVV10.", "zero_point_term_to_add_eV": {"r²SCAN+rVV10": 0.1}}, {"quantity": "reaction energy", "definition": "The energy of the path's end less that of the reactants apart. It's negative where the step releases energy. The product is the minimum in which this path ends, and may not be the lowest.", "eV": {"r²SCAN+rVV10": -0.72, "HSE06-D3(BJ)": -0.59, "rev-vdW-DF2": -0.56, "RPBE": 0.02}, "agreement": "The slab's 3 methods with dispersion agree on the sign, and span 0.16 eV, or 22% of r²SCAN+rVV10's value.", "zero_point_term_to_add_eV": {"r²SCAN+rVV10": 0.13}}, {"quantity": "reaction energy to the lowest product found", "definition": "The same equation's energy, to the lowest product of a separate search over sites and conformers, which a learned potential proposed and DFT relaxed. No path to that product is given. This case's series take this value. Its route or site: directly. In it N53 is bonded to H106, Si47 and Si61; Si63 is bonded to O105, O103, N66 and N45; O105 is bonded to H107 and Si63; H106 is bonded to N53.", "eV": {"r²SCAN+rVV10": -0.81, "HSE06-D3(BJ)": -0.68, "rev-vdW-DF2": -0.64, "RPBE": -0.08}, "agreement": "The slab's 3 methods with dispersion agree on the sign, and span 0.17 eV, or 21% of r²SCAN+rVV10's value. RPBE, without dispersion, has the same sign as r²SCAN+rVV10."}], "rate_constants": {"about": "log₁₀ of rates in s⁻¹ over one saddle at one site, by harmonic transition-state theory. Each takes its method's energies, and r²SCAN+rVV10's quantum vibrations of the atoms that the zero-point terms cover, with those under 50 cm⁻¹ raised to that. The spread is that of the methods with dispersion. It isn't the whole error, since tunnelling, other paths, anharmonic motion and the other atoms' entropy are left out. None is given where a barrier is too low for the theory, or from a molecule that the method binds by under 3kT. They haven't been checked against measurements, and aren't rates of growth or etching.", "tables": [{"of": "From the gas over saddle 1. It's for a free site and an ideal gas at 1 Torr, and holds while adsorbed molecules mostly desorb again. None is given where they would mostly fill the site.", "rates": [{"celsius": 25, "log10_per_second": {"r²SCAN+rVV10": -20.4, "HSE06-D3(BJ)": -23.0, "rev-vdW-DF2": -19.7, "RPBE": -30.7}, "spread_in_decades": 3.3}, {"celsius": 250, "log10_per_second": {"r²SCAN+rVV10": -11.2, "HSE06-D3(BJ)": -12.7, "rev-vdW-DF2": -10.8, "RPBE": -17.1}, "spread_in_decades": 1.9}, {"celsius": 600, "log10_per_second": {"r²SCAN+rVV10": -6.3, "HSE06-D3(BJ)": -7.2, "rev-vdW-DF2": -6.0, "RPBE": -9.8}, "spread_in_decades": 1.2}]}, {"of": "From the adsorbed complex over saddle 1. The molecule can desorb instead, so this doesn't rank gases by how readily they react.", "rates": [{"celsius": 25, "log10_per_second": {"r²SCAN+rVV10": -19.9, "HSE06-D3(BJ)": -21.7, "rev-vdW-DF2": -18.1, "RPBE": null}, "spread_in_decades": 3.6}, {"celsius": 250, "log10_per_second": {"r²SCAN+rVV10": -6.4, "HSE06-D3(BJ)": -7.5, "rev-vdW-DF2": -5.4, "RPBE": null}, "spread_in_decades": 2.1}, {"celsius": 600, "log10_per_second": {"r²SCAN+rVV10": 0.7, "HSE06-D3(BJ)": 0.0, "rev-vdW-DF2": 1.3, "RPBE": null}, "spread_in_decades": 1.3}]}, {"of": "Backwards from the path's end over saddle 1.", "rates": [{"celsius": 25, "log10_per_second": {"r²SCAN+rVV10": -19.8, "HSE06-D3(BJ)": -20.2, "rev-vdW-DF2": -16.3, "RPBE": -17.6}, "spread_in_decades": 3.9}, {"celsius": 250, "log10_per_second": {"r²SCAN+rVV10": -5.9, "HSE06-D3(BJ)": -6.2, "rev-vdW-DF2": -4.0, "RPBE": -4.7}, "spread_in_decades": 2.2}, {"celsius": 600, "log10_per_second": {"r²SCAN+rVV10": 1.4, "HSE06-D3(BJ)": 1.2, "rev-vdW-DF2": 2.5, "RPBE": 2.1}, "spread_in_decades": 1.3}]}]}, "notes": ["Where two minima follow each other on the path, the saddle between them wasn't located. They can differ in conformation or in bonding.", "No saddle was located between the path's start and intermediate 1. But a chain of 23 DFT points joins them, in steps of at most 0.45 Å for an atom and 0.15 Å for a bond, and in r²SCAN+rVV10 its top lies at +0.74 eV, against +1.17 eV for saddle 1."], "states": {"about": "All of these are r²SCAN+rVV10's, unless a key names another method. An atom's number is its place in the cell, and a bonded neighbour is any atom within about 1.3 times the sum of the covalent radii, which at a saddle can be a mere contact. Energies count from the surface before the step, with any arriving gas far away. An imaginary wavenumber is from DFT's curvature along a direction that the optimiser's model gave, so its size is roughly a lower limit. Stiff vibrations are the harmonic ones above 1300 cm⁻¹, of the atoms around the reacting bonds alone. A slab's gap and edges are those of the whole thin slab at its k-points, surface states and underside included, so they aren't the material's own. Where a molecule has no bound empty level, its LUMO is a state of its box. The dipole is the whole cell's, and is positive where its positive end is on top. Bader's charges are from VASP's smooth valence density, in basins that critic2 found, and in tests lay up to 0.23 e from those of our DFT code (about 6% of Si's, and 10% of H's). ", "in_order": [{"state": "the surface before the step", "is": "a minimum", "lengths_Å": {"Si63–N53": 1.75}, "stiff_vibrations_per_cm": [1561, 3497, 3585, 3768], "bonded_neighbours_Å": {"N53": "Si47 1.74, Si63 1.75, Si61 1.79", "Si63": "O103 1.65, N66 1.74, N53 1.75, N45 1.77"}, "bader_charges_e": {"N53": -2.3, "Si63": 3.11}, "gap_eV": {"r²SCAN+rVV10": 3.82, "HSE06-D3(BJ)": 4.47}, "band_edges_from_the_vacuum_eV": {"r²SCAN+rVV10": {"highest_filled": -4.68, "lowest_empty": -0.86}, "HSE06-D3(BJ)": {"highest_filled": -5.33, "lowest_empty": -0.86}}, "dipole_e_Å": 0.37}, {"state": "the arriving gas", "is": "a molecule of H₂O", "lengths_Å": {"O105–H106": 0.96}, "stiff_vibrations_per_cm": [1629, 3778, 3882], "bonded_neighbours_Å": {"O105": "H106 0.96, H107 0.96", "H106": "O105 0.96"}, "bader_charges_e": {"O105": -1.25, "H106": 0.62}, "homo_lumo_gap_eV": {"r²SCAN+rVV10": 7.19, "HSE06-D3(BJ)": 7.95}}, {"state": "the adsorbed complex", "is": "a minimum off the path, the lowest that was found with the gas whole, which may lie at another site", "energy_eV": -0.66, "lengths_Å": {"O105–H106": 0.98, "H106–N57": 1.99, "O105–H104": 1.93}, "stiff_vibrations_per_cm": [1565, 1643, 3368, 3495, 3554, 3581, 3749], "bonded_neighbours_Å": {"N57": "Si42 1.77, Si52 1.77, Si69 1.80", "H104": "O103 0.97", "O105": "H107 0.97, H106 0.98", "H106": "O105 0.98"}, "bader_charges_e": {"N57": -2.28, "H104": 0.66, "O105": -1.28, "H106": 0.64, "sum over the atoms from the gas": -0.03}, "gap_eV": {"r²SCAN+rVV10": 3.93, "HSE06-D3(BJ)": 4.65}, "dipole_e_Å": 0.2}, {"state": "the path's start", "is": "a minimum", "energy_eV": -0.47, "lengths_Å": {"Si63–O105": 3.94, "N53–H106": 3.76, "O105–H106": 0.97, "Si63–N53": 1.75}}, {"state": "intermediate 1", "is": "a minimum", "energy_eV": 0.73, "lengths_Å": {"Si63–O105": 1.83, "N53–H106": 3.38, "O105–H106": 0.97, "Si63–N53": 1.88}, "other_bonds_since_the_reactants": "N100–H107 formed, and O105–H107 parted"}, {"state": "saddle 1", "is": "a saddle", "energy_eV": 1.17, "lengths_Å": {"Si63–O105": 1.78, "N53–H106": 2.49, "O105–H106": 0.96, "Si63–N53": 1.99}, "angles_deg": {"H106–O105–Si63": 109, "N53–Si63–O105": 86, "O105–H106–N53": 84, "Si63–N53–H106": 60}, "stiff_vibrations_per_cm": [1328, 1592, 1648, 2843, 3455, 3530, 3733, 3770], "bonded_neighbours_Å": {"N53": "Si47 1.71, Si61 1.76, Si63 1.99", "Si63": "O103 1.73, O105 1.78, N66 1.79, N45 1.90, N53 1.99", "O105": "H106 0.96, Si63 1.78", "H106": "O105 0.96"}, "bader_charges_e": {"N53": -2.25, "Si63": 3.1, "O105": -1.43, "H106": 0.63, "sum over the atoms from the gas": -0.23}, "gap_eV": {"r²SCAN+rVV10": 3.54, "HSE06-D3(BJ)": 4.16}, "dipole_e_Å": 0.59, "other_bonds_since_the_reactants": "N100–H107 formed, and O105–H107 parted"}, {"state": "intermediate 2", "is": "a minimum", "energy_eV": 0.48, "lengths_Å": {"Si63–O105": 1.62, "N53–H106": 1.67, "O105–H106": 1.02, "Si63–N53": 2.99}, "other_bonds_since_the_reactants": "N100–H107 formed, and O105–H107 parted"}, {"state": "saddle 2", "is": "a saddle", "energy_eV": 0.54, "lengths_Å": {"Si63–O105": 1.59, "N53–H106": 1.28, "O105–H106": 1.23, "Si63–N53": 2.99}, "angles_deg": {"H106–O105–Si63": 97, "N53–Si63–O105": 56, "O105–H106–N53": 168, "Si63–N53–H106": 37}, "imaginary_wavenumber_per_cm": 694, "bonded_neighbours_Å": {"N53": "H106 1.28, Si61 1.67, Si47 1.68", "Si63": "O105 1.59, O103 1.67, N66 1.76, N45 1.79", "O105": "H106 1.23, Si63 1.59", "H106": "O105 1.23, N53 1.28"}, "bader_charges_e": {"N53": -2.14, "Si63": 3.14, "O105": -1.51, "H106": 0.54, "sum over the atoms from the gas": -0.47}, "gap_eV": {"r²SCAN+rVV10": 3.72, "HSE06-D3(BJ)": 4.36}, "dipole_e_Å": 0.49, "other_bonds_since_the_reactants": "N100–H107 formed, and O105–H107 parted"}, {"state": "the path's end", "is": "a minimum", "energy_eV": -0.72, "lengths_Å": {"Si63–O105": 1.64, "N53–H106": 1.02, "O105–H106": 3.27, "Si63–N53": 3.09}, "stiff_vibrations_per_cm": [1569, 3477, 3496, 3499, 3559, 3772], "bonded_neighbours_Å": {"N53": "H106 1.02, Si47 1.72, Si61 1.73", "Si63": "O105 1.64, O103 1.67, N66 1.74, N45 1.77", "O105": "H107 0.98, Si63 1.64", "H106": "N53 1.02"}, "bader_charges_e": {"N53": -1.97, "Si63": 3.15, "O105": -1.47, "H106": 0.44, "sum over the atoms from the gas": -0.4}, "gap_eV": {"r²SCAN+rVV10": 3.88, "HSE06-D3(BJ)": 4.54}, "dipole_e_Å": 0.31}]}, "structures": {"about": "Positions in Å of the reacting groups and the atoms that hold them, with the vacuum along +z. The minima and saddles are r²SCAN+rVV10's. The slab is periodic in its plane, so two bonded atoms may be printed a cell apart.", "the path's start": "N45 13.01 5.34 11.24; Si47 10.03 5.75 11.46; N53 10.52 4.12 11.85; Si61 9.43 2.78 12.30; Si63 12.18 4.26 12.37; N66 12.93 2.71 12.62; N100 11.47 1.59 14.88; O103 12.28 5.04 13.83; O105 10.86 4.15 16.08; H106 11.42 4.66 15.46; H107 11.14 3.24 15.85", "saddle 1": "N45 12.97 5.33 11.23; Si47 10.09 5.71 11.45; N53 10.58 4.13 11.88; Si61 9.48 2.81 12.27; Si63 12.36 4.37 12.75; N66 13.01 2.71 12.69; N100 11.57 1.69 14.87; O103 13.58 5.16 13.68; O105 11.47 4.27 14.29; H106 10.72 4.88 14.26; H107 11.46 2.73 14.94", "saddle 2": "N45 13.15 5.36 11.43; Si47 10.02 5.72 11.45; N53 10.21 4.09 11.83; Si61 9.36 2.71 12.24; Si63 12.95 4.48 12.98; N66 13.16 2.75 12.69; N100 11.47 1.88 14.78; O103 14.25 4.91 13.92; O105 11.60 4.67 13.81; H106 10.83 4.33 12.92; H107 12.01 2.64 15.20", "the path's end": "N45 13.13 5.38 11.44; Si47 10.06 5.73 11.44; N53 10.28 4.03 11.61; Si61 9.34 2.73 12.25; Si63 13.01 4.51 12.97; N66 13.13 2.79 12.70; N100 11.55 2.02 14.81; O103 14.35 4.92 13.87; O105 11.74 4.88 13.94; H106 11.01 3.67 10.99; H107 11.59 4.11 14.52"}, "notes_on_the_results": {"doubts": ["Another proposed path, which might be lower, came to nothing in DFT. It reacted in another way first."]}, "run_times": ["relaxations with the learned potential PET-MAD and D3(BJ) (104 atoms): 175 s on 8 vCPUs (AMD EPYC).", "r²SCAN+rVV10 relaxation in VASP, with the learned potential PET-MAD choosing the steps, 2 runs (104 atoms): 338 to 339 s each on 16 vCPUs (AMD EPYC).", "r²SCAN+rVV10 single point in VASP, after a rough start in RPBE, 22 runs (104 to 107 atoms): 150 to 265 s each on 32 vCPUs (AMD EPYC, Intel Xeon).", "search for the lowest product with the learned potential PET-MAD and D3(BJ) (107 atoms): 845 s on 16 vCPUs (AMD EPYC).", "search for the step's paths with the learned potential PET-MAD and D3(BJ) (107 atoms): 4,159 s on 16 vCPUs (AMD EPYC).", "starts for a second search with the learned potential PET-MAD and D3(BJ) (107 atoms): 426 s on 8 vCPUs (AMD EPYC).", "searches for saddles and their ends with a learned potential, and not DFT (107 atoms): 100 s on one shared H100.", "single points on a second search's paths with the learned potential PET-MAD and D3(BJ) (107 atoms): 135 s on 4 vCPUs (AMD EPYC).", "r²SCAN+rVV10 relaxation in VASP, with the learned potential PET-MAD choosing the steps, 10 runs (104 to 107 atoms): 149 to 383 s each on 32 vCPUs (AMD EPYC).", "r²SCAN+rVV10 relaxation of a molecule in VASP, with the learned potential PET-MAD choosing the steps (3 atoms): 79 s on 8 vCPUs (AMD EPYC).", "r²SCAN+rVV10 single point of a molecule in VASP, after a rough start in RPBE (3 atoms): 91 s on 8 vCPUs (AMD EPYC).", "r²SCAN+rVV10 search for saddles and their ends in VASP, with the learned potential PET-MAD choosing the steps (107 atoms): 18,686 s on 32 vCPUs (AMD EPYC).", "first guesses at the step's saddles with the learned potential PET-MAD and D3(BJ) (107 atoms): 453 s on 16 vCPUs (AMD EPYC).", "relaxations with a learned potential, and not DFT (107 atoms): 90 s on one shared H100.", "checks of the proposed structures with the learned potential PET-MAD and D3(BJ) (107 atoms): 28 s on 8 vCPUs (Intel Xeon).", "rev-vdW-DF2 single point in VASP, after a rough start in RPBE, 9 runs (104 to 107 atoms): 92 to 149 s each on 16 vCPUs (AMD EPYC, Intel Xeon).", "RPBE single point in VASP, after a rough start in RPBE, 9 runs (104 to 107 atoms): 79 to 164 s each on 16 vCPUs (AMD EPYC, Intel Xeon).", "HSE06-D3(BJ) single point in VASP, after a rough start in RPBE, 9 runs (104 to 107 atoms): 156 to 491 s each on 32 vCPUs (AMD EPYC, Intel Xeon).", "rev-vdW-DF2 single point of a molecule in VASP, after a rough start in RPBE (3 atoms): 38 s on 8 vCPUs (Intel Xeon).", "RPBE single point of a molecule in VASP, after a rough start in RPBE (3 atoms): 19 s on 8 vCPUs (Intel Xeon).", "HSE06-D3(BJ) single point of a molecule in VASP, after a rough start in RPBE (3 atoms): 25 s on 8 vCPUs (Intel Xeon).", "r²SCAN+rVV10 force constants by finite differences in VASP, 9 runs (104 to 107 atoms): 2,857 to 6,568 s each on 32 vCPUs (AMD EPYC, Intel Xeon).", "r²SCAN+rVV10 force constants by finite differences in VASP (3 atoms): 425 s on 8 vCPUs (Intel Xeon).", "r²SCAN+rVV10 search for a saddle and its ends in VASP, with the learned potential PET-MAD choosing the steps, 2 runs (107 atoms): 1,367 to 1,468 s each on 32 vCPUs (AMD EPYC, Intel Xeon).", "r²SCAN+rVV10 chain of points between two minima in VASP, with the learned potential PET-MAD choosing the steps (107 atoms): 1,330 s on 32 vCPUs (Intel Xeon)."]}